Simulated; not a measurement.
{"formula": "MgV2O4", "space_group": "I4_1/a", "property": "effective masses", "method": {"name": "r²SCAN+U without spin–orbit coupling or phonons, as the bare bands' conductivity masses, averaged over each edge's carriers at 300 K", "program": "The DFT code and BoltzTraP2 26.3.1"}, "notes": ["A carrier's mass is the harmonic mean over directions.", "The distance to the next band is the least at one k-point, among the states within 0.1 eV of the edge.", "The moments are held in their order, which a real crystal may have lost at 300 K. Another order, even of nearly the same energy, can halve or double a heavy mass.", "These masses can depend strongly on the U, and with the same U two codes differed by a quarter in one of our tests. Real carriers in such a crystal may hop as small polarons, which are left out.", "The remaining notes are on the crystal's structure and ground state.", "In our tests on oxides, the gap in r²SCAN with a U missed measured ones by 0.5 eV on average, and was about as often too wide as too narrow.", "r²SCAN+U can choose the wrong magnetic order, or give one to a crystal that really has none.", "With a U, an order of the d orbitals can distort a crystal far more than it really does."], "caution": "Some of these results are doubtful; see the notes after them.", "values": {"electron_mass_mₑ": 12, "electron_masses_by_direction_mₑ": {"in the ab plane": 13, "along c": 9.6}, "electron_density_of_states_mass_mₑ": 9.7, "effective_density_of_conduction_states_at_300_K_per_cm3": 7.6e+20, "distance_to_the_next_conduction_band_of_its_spin_eV": 0.0, "hole_mass_mₑ": 5.2, "hole_masses_by_direction_mₑ": {"in the ab plane": 4.0, "along c": 13}, "hole_density_of_states_mass_mₑ": 7.3, "effective_density_of_valence_states_at_300_K_per_cm3": 4.9e+20, "distance_to_the_next_valence_band_of_its_spin_eV": 0.0}, "structure": {"origin_choice": 2, "cell": {"a": 5.991, "c": 8.342}, "sites": [["Mg", "4a", 0, 0.25, 0.125], ["V", "8d", 0, 0, 0.5], ["O", "16f", 0.0083, 0.0189, 0.7396]], "relaxed_in": "r²SCAN+U (U = 1 eV on V)", "starting_structure": "a measured one from the Crystallography Open Database"}, "ground_state": {"method": "r²SCAN+U", "program": "dft", "energy_above_hull_meV_per_atom": 0, "magnetic_order": "antiferromagnetic"}, "notes_on_the_results": {"notes": ["The gap of these bands, 1.42 eV, is well under HSE06's, 2.80, but HSE06 can overstate the gaps of such compounds, so either may be the nearer.", "The magnetic cell is twice as large as the crystal's primitive cell. That folds the bands, so the next band can be the same one, brought from another wavevector.", "The remaining notes are on the crystal's structure and ground state.", "The crystal's relaxation began in space group Fd-3m with 14 atoms in the primitive cell, and didn't keep that symmetry."], "on_the_method": {"known_error": "We have no test on magnets or on bands as narrow as its electrons' and holes', whose masses depend strongly on the functional and the U, and whose real carriers often hop as small polarons."}}, "run_times": {"this_property": ["r²SCAN+U single point with band energies, 6 runs (28 atoms, 150 k-points, spin-polarised): from 57 s (bands at 23 k-points) to 20 min (bands at 320 k-points) on 16 vCPUs, summing to 37 min.", "BoltzTraP2, band interpolation and Boltzmann transport (28 atoms, 24 bands, 196 irreducible k-points): 8 s on 4 vCPUs (AMD EPYC).", "Together these used 9.9 vCPU-hours."]}}